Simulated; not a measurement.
{"formula": "Rb2MgPu2Se6", "space_group": "C2/m", "property": "Bader charges", "method": {"name": "r²SCAN+rVV10, with Bader's analysis of the density", "program": "our DFT code", "known_error": "In our tests on over 100 crystals, our DFT code's and VASP's mean charges of an element differed by 0.01 e in the median, and by about 0.3 e at most, in perchlorates, where our DFT code's match a calculation with all the electrons."}, "notes": ["A Bader charge is not an oxidation state: in a salt it's usually smaller, and in an alloy it also counts how the atoms share the space.", "Our own script averages the atoms' charges, and gives any maximum of the density on a bond between two like atoms of a non-metal or metalloid to those atoms.", "The values leave out spin–orbit coupling.", "The remaining notes are on the crystal's structure and ground state.", "A partly filled 5f shell has several states in r²SCAN, and a calculation can end in one that is up to 0.1 eV per atom above the lowest, with another gap and another ranking of the magnetic orders.", "r²SCAN puts the filled 5f levels of plutonium too high and the empty ones too low, so the real gap may be much wider than r²SCAN's.", "With spin–orbit coupling a gap in r²SCAN+rVV10 is usually too narrow, so it needn't be nearer the real one than the gap without.", "r²SCAN+rVV10 can choose the wrong magnetic order, or give one to a crystal that really has none."], "caution": "The crystal's structure or ground state is in some doubt; see the notes after the results.", "structure": {"cell": {"a": 7.18, "b": 12.15, "c": 8.341, "beta": 105.75}, "sites": [["Rb", "4g", 0, 0.1667, 0], ["Mg", "2c", 0, 0, 0.5], ["Pu", "4h", 0, 0.3336, 0.5], ["Se", "4i", 0.2655, 0, 0.3095], ["Se", "8j", 0.2293, 0.1659, 0.6898]], "relaxed_in": "r²SCAN+rVV10", "starting_structure": "a calculated one from the Alexandria database"}, "values": {"mean_charges_e": {"Rb": 0.81, "Mg": 1.69, "Pu": 1.84, "Se": -1.17}, "mean_basin_volumes_Å3": {"Rb": 29.2, "Mg": 6.5, "Pu": 19.9, "Se": 38.4}}, "ground_state": {"method": "r²SCAN+rVV10", "program": "our DFT code", "energy_above_hull_meV_per_atom": 57, "magnetic_order": "ferromagnetic"}, "notes_on_the_results": {"notes": ["The basins leave out 4% of the cell, where the density is under 0.001 electrons per bohr³.", "The remaining notes are on the crystal's structure and ground state.", "The ground state's moments on plutonium are the spins alone, without the orbital moments that spin–orbit coupling brings. The real moments on plutonium, and their order, may be quite different, or they may vanish."]}, "run_times": {"this_property": ["Our DFT code, r²SCAN+rVV10 single point with Bader charges (11 atoms, 144 k-points, spin-polarised): 75 s on 16 vCPUs (Intel Xeon)."]}}